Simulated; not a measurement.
{"formula": "LaScTiIr2", "space_group": "I-4m2", "property": "plasma frequency and Fermi velocity", "method": {"name": "r²SCAN", "program": "The DFT code and BoltzTraP2 26.3.1", "known_error": "In our tests on 28 metals, its plasma frequencies missed the measured ones by 13% in the median and were mostly too high, most of all in the magnets Fe and FeSn, at 1.7 and 2.6 times the measured."}, "notes": ["BoltzTraP2 interpolated the bands from 444 irreducible k-points. The sums over the Fermi surface are at 300 K, without spin–orbit coupling. The plasma frequency is Drude's, unscreened. All electrons are taken to have one mean free path λ, which isn't calculated. Correlations that make electrons heavier are left out."], "values": {"plasma_frequency_eV": 2.41, "rms_fermi_velocity_1e5_m_per_s": 2.48, "resistivity_times_mean_free_path_1e-16_ohm_m2": 23.2, "lowest_plasma_frequency_eV": 2.28, "highest_plasma_frequency_eV": 2.47, "resistivity_times_mean_free_path_along_best_axis_1e-16_ohm_m2": 21.4, "resistivity_times_mean_free_path_along_worst_axis_1e-16_ohm_m2": 27.6}, "structure": {"cell": {"a": 4.293, "c": 11.383}, "sites": [["La", "2a", 0, 0, 0], ["Sc", "2c", 0, 0.5, 0.25], ["Ti", "2d", 0, 0.5, 0.75], ["Ir", "4e", 0, 0, 0.3823]], "relaxed_in": "r²SCAN", "starting_structure": "a calculated one from the Alexandria database"}, "ground_state": {"method": "r²SCAN", "program": "dft", "energy_above_hull_meV_per_atom": 52, "magnetic_order": "none"}, "notes_on_the_results": {"notes": ["The plasma frequency is 2.47 eV in the ab plane and 2.28 along c, with a root mean square of 2.41. On their own k-mesh, these sums have 0.76 states per eV and atom at the Fermi level.", "The resistivity times λ is 21.4 × 10⁻¹⁶ Ω m² in the ab plane and 27.6 along c, with a harmonic mean of 23.2."]}, "run_times": {"this_property": ["r²SCAN single point with band energies, 4 runs (5 atoms, 512 k-points): from 14 s (bands at 87 k-points) to 28 s (bands at 320 k-points) on 4 vCPUs (AMD EPYC), summing to 87 s.", "r²SCAN single point with band energies (5 atoms, 512 k-points, bands at 444 k-points): 9 s on 16 vCPUs (AMD EPYC).", "BoltzTraP2, band interpolation and Boltzmann transport, 3 runs (5 atoms, 5 bands): from 4 s (87 irreducible k-points) to 5 s (444 irreducible k-points) on 4 vCPUs (AMD EPYC), summing to 13 s.", "Together these used 9.1 vCPU-minutes."]}}